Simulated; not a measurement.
{"formula": "ZnO", "space_group": "P6_3mc", "property": "self-trapping of a carrier as a small polaron", "of": {"carrier": "hole"}, "method": {"name": "r²SCAN supercell at one k-point, searched from several distortions in PBEsol, with the carrier's self-interaction avoided by taking its energy from an orbital of the distorted, neutral cell and its forces from a run with a twentieth of it", "program": "VASP 6.6.1, with our DFT code for the permittivities", "known_error": "In 34 cases in oxides and halides, of which only three were free holes, it agreed with measurement on whether a carrier traps itself."}, "notes": ["Only a few of the crystal's bonds and sites were distorted, so a trap elsewhere isn't ruled out.", "The remaining notes are on the crystal's structure and ground state.", "A crystal with this formula and space group has been made, but this one began from another, predicted structure, and needn't have the same arrangement of atoms.", "The gap of an oxide of Zn, Cd, In or tetravalent Sn in r²SCAN is often half the real one."], "values": {"trapping_energy_eV": 0.0}, "structure": {"cell": {"a": 3.224, "c": 15.732}, "sites": [["Zn", "2a", 0, 0, 0], ["Zn", "2b", "1/3", "2/3", 0.1665], ["Zn", "2b", "1/3", "2/3", 0.8333], ["O", "2a", 0, 0, 0.1252], ["O", "2b", "1/3", "2/3", 0.292], ["O", "2b", "1/3", "2/3", 0.9588]], "relaxed_in": "r²SCAN", "starting_structure": "a calculated one from the Open Quantum Materials Database"}, "ground_state": {"method": "r²SCAN", "program": "our DFT code", "energy_above_hull_meV_per_atom": 6, "magnetic_order": "none"}, "notes_on_the_results": {"notes": ["The supercell has 108 atoms, and its images lie 9.7 Å apart. In that cell, at one mean-value k-point, away from Γ, VASP relaxed four starting distortions with PBEsol, in which none bound the hole, and then the likeliest of them with r²SCAN. In r²SCAN, at that k-point, the undistorted cell's highest filled orbital is 64% on O and 36% on Zn, counting only what lies within spheres about the atoms.", "No self-trapped hole was found. From the likeliest starting structure it spread too far to count as localised in both functionals, even when the forces that it exerts on the atoms were artificially increased. So the trapping energy is given as 0. A large polaron, wider than the cell, isn't ruled out.", "A starting distortion around a single atom was calculated for O and Zn. A lower state may have been missed, since the starting structures covered two of the three sites of O and two of the three sites of Zn. The valence-band top is mixed with Zn's 3d levels, which r²SCAN puts too high. That favours a free hole, so a hole that would trap itself may have been missed.", "The remaining notes are on the crystal's structure and ground state.", "The crystal lies 6 meV per atom above another structure of this formula, a measured one (COD 2300450) in space group P6_3mc too but with its atoms arranged differently."]}, "run_times": {"this_property": ["Our DFT code, r²SCAN single point (12 atoms, 98 k-points): 8 s on 4 vCPUs (AMD EPYC).", "Our DFT code, r²SCAN DFPT Γ-point phonons, permittivity and Born charges with their ground state (12 atoms, 200 k-points, 675-point k-mesh for the density and further k-points of its own for the field's response): 90 s on 16 vCPUs (AMD EPYC).", "pydefect, finite-size charge corrections, 3 runs: 5 s each on 4 vCPUs (AMD EPYC), summing to 15 s."]}}